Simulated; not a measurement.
{"property": "formation energy and charge levels of a defect in a 2D semiconductor or insulator", "host": "monolayer MoTe₂ (2H)", "formula": "MoTe2", "defect": "Fe on a site of Te", "symbol": "Fe_Te", "series": ["Atoms on a site of Te, in monolayer MoTe₂, with what is put in changing", "Monolayers with Fe on the site of an anion, with the host changing"], "method": "Plane-wave PAW DFT in our DFT code, on a free-standing monolayer that repeats only in its plane, with no symmetry and no vibrations. r²SCAN+rVV10 made 115 rough relaxations in a cell of 36 sites at one k-point, from different sites, remade bonds, random moves and net spins, and from the lowest neutral shapes among 120 relaxations in the learned potential PET-MAD and in another. r²SCAN+rVV10 relaxed the lowest few at each charge in the main cell of 108 sites at Γ, and HSE06, which has no dispersion here, relaxed the lowest few of those, and each charge's shape at the next. r²SCAN+rVV10 also tried HSE06's lowest. rev-vdW-DF2 relaxed only r²SCAN+rVV10's lowest, or failing that HSE06's. Each of these three functionals has its own lattice, which is held. Forces were brought under 0.025 eV/Å. The charges from −2 to +2 were tried. The screened hybrid is a single point on HSE06's structure. It is r²SCAN with a share of exact exchange that follows the sheet's calculated screening, from 5% at short range to 100% at long range. Spin–orbit coupling is only in the values that name it, which are single points with any moment along the normal. Each listed charge's lowest state in the main cell was tested by our DFT code's search for lower electronic states. A charged cell is corrected to a lone defect by our own form of the dielectric-slab correction (after Komsa and others, Phys. Rev. X 4, 031044), with r²SCAN+rVV10's static polarisabilities and the far atoms' potentials. VASP 6.6.1 repeated r²SCAN+rVV10's structures as single points.", "lab_check_and_known_error": "This kind missed its lab check for levels, sites and ionisation energies, and passed it for the type of doping. The levels were measured by tunnelling in Mo and W dichalcogenides on substrates, while these sheets are free, and are themselves uncertain by 0.1 to 0.35 eV. With spin–orbit shifts added, HSE06's one-electron levels missed 21 measured depths by 0.30 eV on average (14% of the gap, against a mark of 10%), mostly by being shallower, and ordered 87% of clearly different pairs rightly. Its charge transition levels missed 12 by 0.29 eV (15%), the screened hybrid's by 0.27 (14%), and both ordered only 55% rightly. HSE06 had the measured type of doping in 24 of 26 cases, and the site, shape or spin in 10 of 14, some of them measured on thicker crystals, and two hosts' ionisation energies missed by 3% on average. Before doubtful measurements were set aside those were 25 of 29, 10 of 15 and, for three hosts, 6%. No formation energy was checked against a measurement. In r²SCAN+rVV10, and mostly in Mo and W dichalcogenides, a cell about twice as large moved formation energies and levels by 0.02 eV on average (under 1% of the mean energy or gap), though a shallow carrier's can move by 0.2. In that functional VASP repeated 49 formation energies to 0.02 eV on average (0.7% of their mean size), and 99 levels to under 0.01 eV (0.3% of the gap). In 59 cases from across this kind, a search with three times the starts found an HSE06 state that was over 0.1 eV lower (4% of a typical gap) at 10 of 195 charges, by up to 0.85 eV, though at none in a Mo or W dichalcogenide.", "definitions": "A defect counts as named while its guests stay near their sites and no other atom leaves its own by most of a bond. Other defects of the same atoms, such as swaps, weren't searched in full. Charge transition levels are thermodynamic, between the lowest shapes and spins found at each charge, and include the weakly screened energy of charging a sheet in vacuum. Of the band gaps, only the screened hybrid's and G₀W₀'s have that energy too, so a level just beyond another method's edge (a negative depth) can be inside a free sheet's gap. The screened hybrid's depths can be a few tenths of an eV too large, as its gap is mostly wider than G₀W₀'s and lacks spin–orbit coupling. A substrate or a dielectric would narrow the gap, and make donors and acceptors shallower. A carrier spreads over the cell if its mean weight on the outer half of the atoms is over 60% of that on all. A charge that is only such a carrier isn't counted, and a method that doesn't hold a charge has no value for its levels. A defect that is positive at mid-gap acts as a donor, and one that is negative as an acceptor, while a neutral one may still be a deep trap. There two charges are given where a level lies within 0.1 eV, and a neutral defect's spread carrier counts as given up. The screening length is 2π times the in-plane polarisability. One-electron levels are Kohn–Sham eigenvalues above that method's valence band, aligned by the far atoms with no charge correction. They're among the ten bands on either side of the last filled one, less those that spread over the cell. Without spin or spin–orbit coupling each holds two electrons. HSE06's solid reservoirs have r²SCAN+rVV10's cells, which are scaled to its own minimum unless they hold layers, chains or molecules. In a limit that is rich in one of the host's elements, the monolayer sets the other's, and no further compound is considered. A method in which the monolayer is unstable against its elements has no such limits. Heights count from the bent sheet, and nearest atoms are in Å from the defect's middle, with z along the normal. Moments are Hirshfeld's. A small v is a vacancy.", "notes": ["The functionals differ over magnetic metals, and HSE06 suits them least, so formation energies from metallic Fe are less sure, though the levels don't rest on that. In HSE06, r²SCAN+rVV10 and rev-vdW-DF2 that metal has 2.9, 2.6 and 2.1 μB, and a cohesion of 3.3, 4.9 and 5.0 eV an atom.", "Fe_Te(0) has opposed moments in HSE06, which favours them, so it may be a broken-symmetry stand-in for the true spin state. Its largest moment is 3.4 μB there, and 3.3 in r²SCAN+rVV10.", "At the charge +2, HSE06 didn't hold a further hole at the defect.", "In HSE06 the level to the charge -2 lies well inside the conduction band, and isn't listed."], "host_values": {"lattice_constants_Å": {"HSE06": [3.512], "r²SCAN+rVV10": [3.54], "rev-vdW-DF2": [3.538]}, "bonds_in_HSE06_Å": {"Mo–Te": [2.7]}, "band_gap_eV": {"HSE06": 1.57, "screened hybrid": 1.9, "r²SCAN+rVV10": 1.17, "rev-vdW-DF2": 1.11, "r²SCAN+rVV10 with spin–orbit coupling": 1.04, "G₀W₀ from r²SCAN, on HSE06's structure": 1.67}, "valence_band_from_the_vacuum_eV": {"HSE06": -5.22, "screened hybrid": -5.4, "r²SCAN+rVV10": -5.08, "rev-vdW-DF2": -5.08, "r²SCAN+rVV10 with spin–orbit coupling": -4.95}, "static_screening_length_in_r²SCAN+rVV10_Å": 67.6, "carriers_trapped_by_the_perfect_sheet": {"about": "In the same cells and methods, the sheet with no defect was searched for a pair of holes or of electrons that traps itself, from joined atoms and broken bonds, and in HSE06 for a single carrier, from a few distortions. A positive depth means that they are lower trapped than in the band, and a negative one that the state is metastable. No barrier to trapping was calculated, and none of this was checked against a measurement.", "states": [{"carriers": "an electron", "structure_in_HSE06": "No bond is made or broken. The largest moment is 0.78 μB, on Mo.", "transition": "(0/-1)", "below_the_conduction_band_eV": {"HSE06": -0.06, "screened hybrid": 0.02}}, {"carriers": "two electrons", "structure_in_HSE06": "No bond is made or broken. The largest moment is 0.80 μB, on Mo.", "transition": "(0/-2)", "below_the_conduction_band_eV": {"HSE06": -0.33, "screened hybrid": -0.24}}]}, "formation_energy_eV_per_formula_unit": {"HSE06": -1.0, "r²SCAN+rVV10": -0.66, "rev-vdW-DF2": -0.53}}, "formation_energy_when_neutral_eV": {"from bcc Fe and solid Te (P3_121)": {"HSE06": 2.65, "r²SCAN+rVV10": 3.18, "rev-vdW-DF2": 3.23, "r²SCAN+rVV10 in VASP": 3.19}, "on the two limits": "They are lower bounds, since a guest's own compounds with the host's elements may form first, which can raise them by several eV.", "Mo-rich, with Fe from bcc Fe": {"HSE06": 2.15, "r²SCAN+rVV10": 2.85, "rev-vdW-DF2": 2.96}, "Te-rich, with Fe from bcc Fe": {"HSE06": 2.65, "r²SCAN+rVV10": 3.18, "rev-vdW-DF2": 3.23}}, "charge_with_the_Fermi_level_at_mid_gap": {"HSE06": "0", "screened hybrid": "0", "r²SCAN+rVV10": "0", "rev-vdW-DF2": "0"}, "charges_stable_within_the_gap": {"HSE06": [1, 0, -1], "screened hybrid": [1, 0, -1]}, "charge_transition_levels": [{"transition": "(+1/0)", "from_the_vacuum_eV": {"HSE06": -4.8, "screened hybrid": -4.75, "r²SCAN+rVV10": -4.8, "rev-vdW-DF2": -4.78, "r²SCAN+rVV10 with spin–orbit coupling": -4.78, "r²SCAN+rVV10 in VASP": -4.81}, "above_the_valence_band_eV": {"HSE06": 0.41, "screened hybrid": 0.65, "r²SCAN+rVV10": 0.27, "rev-vdW-DF2": 0.3, "r²SCAN+rVV10 with spin–orbit coupling": 0.16}, "below_the_conduction_band_eV": {"HSE06": 1.15, "screened hybrid": 1.25, "r²SCAN+rVV10": 0.9, "rev-vdW-DF2": 0.8, "r²SCAN+rVV10 with spin–orbit coupling": 0.87}}, {"transition": "(0/-1)", "from_the_vacuum_eV": {"HSE06": -4.18, "screened hybrid": -4.09, "r²SCAN+rVV10": -4.14, "rev-vdW-DF2": -4.08, "r²SCAN+rVV10 with spin–orbit coupling": -4.12, "r²SCAN+rVV10 in VASP": -4.14}, "above_the_valence_band_eV": {"HSE06": 1.04, "screened hybrid": 1.3, "r²SCAN+rVV10": 0.94, "rev-vdW-DF2": 1.0, "r²SCAN+rVV10 with spin–orbit coupling": 0.82}, "below_the_conduction_band_eV": {"HSE06": 0.53, "screened hybrid": 0.6, "r²SCAN+rVV10": 0.24, "rev-vdW-DF2": 0.11, "r²SCAN+rVV10 with spin–orbit coupling": 0.21}}], "agreement_of_the_methods": "HSE06, r²SCAN+rVV10 and rev-vdW-DF2 agree on the sign of the formation energy from the elements, and span 0.58 eV, or 18% of the largest. HSE06, screened hybrid, r²SCAN+rVV10 and rev-vdW-DF2 agree on its charge at mid-gap. From the vacuum, the 4 functionals' (+1/0) levels span 0.05 eV, or 3% of HSE06's gap. From the vacuum, the 4 functionals' (0/-1) levels span 0.10 eV, or 6% of HSE06's gap.", "states": [{"charge": 1, "method": "HSE06", "net_spin_μB": 3, "structure": "One Fe lies 0.14 Å inwards from a site of Te, with 3 Mo at 2.61 Å.", "largest_moments_μB": ["Fe 3.32", "Mo -0.16", "Mo -0.16", "Mo -0.16", "Mo 0.05", "Mo 0.05", "Mo 0.05"], "Bader_charges_e": ["Fe +0.33"], "one_electron_levels_in_the_gap_eV": {"HSE06": ["1.04 (×2): up, empty, 62% on Mo, 28% on Te, 10% on Fe", "1.18 (×2): down, empty, 54% on Mo, 26% on Fe, 21% on Te"], "r²SCAN+rVV10 with spin–orbit coupling": ["0.55 (×2): empty", "0.73 (×2): empty", "0.96: empty", "1.03: empty"]}, "charge_correction_eV": 0.66, "nearest_atoms": ["Fe 0.00 0.00 1.57", "Mo 0.00 -1.96 -0.13", "Mo 1.71 1.00 -0.13", "Mo -1.71 1.00 -0.13", "Te 1.71 -2.94 1.73", "Te -1.71 -2.94 1.73", "Te -1.71 2.97 1.73", "Te 3.41 0.01 1.73", "Te 1.70 2.97 1.73", "Te -3.42 0.01 1.73", "Te 0.00 0.01 -1.95"]}, {"charge": 0, "method": "HSE06", "net_spin_μB": 4, "structure": "One Fe lies 0.25 Å inwards and 0.13 Å sideways from a site of Te, with 3 Mo at 2.59 (×2) and 2.62 Å.", "largest_moments_μB": ["Fe 3.41", "Mo -0.44", "Mo 0.43", "Mo 0.43", "Mo -0.09", "Mo 0.06", "Mo 0.06"], "Bader_charges_e": ["Fe +0.32"], "one_electron_levels_in_the_gap_eV": {"HSE06": ["0.30: up, filled, 61% on Mo, 30% on Te, 10% on Fe", "1.18: up, empty, 65% on Mo, 25% on Te, 10% on Fe", "1.41: down, empty, 64% on Mo, 18% on Fe, 18% on Te", "1.46: down, empty, 57% on Mo, 26% on Te, 17% on Fe"], "r²SCAN+rVV10 with spin–orbit coupling": ["0.28: filled", "0.73: empty", "0.92 (×2): empty"]}, "nearest_atoms": ["Fe 0.00 0.00 1.47", "Mo 0.16 -2.01 -0.15", "Mo -1.66 1.15 -0.15", "Mo 1.82 1.05 -0.10", "Te -1.59 -2.90 1.73", "Te -3.31 0.08 1.73", "Te 0.09 0.05 -1.88", "Te 3.52 0.04 1.74", "Te 1.80 3.03 1.74", "Te -1.61 3.07 1.75", "Te 1.85 -2.93 1.75", "Mo -3.36 -1.94 -0.06"], "next_states_found": [{"higher_by_eV": {"HSE06": 0.09}, "net_spin_μB": 2, "structure": "One Fe lies 0.21 Å inwards and 0.13 Å sideways from a site of Te, with 3 Mo at 2.61 (×2) and 2.64 Å. Its moments are opposed (a broken-symmetry state), so this isn't a true gap between multiplets."}, {"higher_by_eV": {"HSE06": 0.51}, "net_spin_μB": 6, "structure": "One Fe lies 0.28 Å inwards from a site of Te, with 3 Mo at 2.62 and 2.64 (×2) Å."}]}, {"charge": -1, "method": "HSE06", "net_spin_μB": 5, "structure": "One Fe lies 0.36 Å inwards from a site of Te, with 3 Mo at 2.60 Å and 1 Te at 3.18 Å.", "largest_moments_μB": ["Fe 3.51", "Mo 0.50", "Mo 0.50", "Mo 0.50", "Mo -0.10", "Mo -0.10", "Mo -0.10"], "Bader_charges_e": ["Fe +0.32"], "one_electron_levels_in_the_gap_eV": {"HSE06": ["0.38 (×2): up, filled, 62% on Mo, 28% on Te, 10% on Fe", "0.09: down, filled, 73% on Mo, 24% on Te"], "r²SCAN+rVV10 with spin–orbit coupling": ["0.42 (×2): filled"]}, "charge_correction_eV": 0.63, "nearest_atoms": ["Fe 0.00 0.00 1.37", "Mo 0.00 -2.12 -0.14", "Mo -1.84 1.07 -0.14", "Mo 1.84 1.07 -0.13", "Te 0.00 0.01 -1.81", "Te -1.72 2.99 1.74", "Te 3.45 0.00 1.74", "Te 1.72 2.99 1.74", "Te -3.44 0.00 1.74", "Te 1.73 -2.98 1.74", "Te -1.73 -2.98 1.74"], "next_states_found": [{"higher_by_eV": {"HSE06": 0.25}, "net_spin_μB": 3, "structure": "One Fe lies 0.50 Å inwards and 0.43 Å sideways from a site of Te, with 3 Mo at 2.49 (×2) and 2.67 Å and 3 Te at 3.05 and 3.09 (×2) Å. Its moments are opposed (a broken-symmetry state), so this isn't a true gap between multiplets."}, {"higher_by_eV": {"HSE06": 0.28}, "net_spin_μB": 3, "structure": "One Fe lies 0.36 Å inwards and 0.06 Å sideways from a site of Te, with 3 Mo at 2.60 Å and 1 Te at 3.17 Å. Its moments are opposed (a broken-symmetry state), so this isn't a true gap between multiplets."}]}], "lowest_neutral_shapes_of_the_search": [{"method": "r²SCAN+rVV10, roughly, in the small cell", "above_the_lowest_eV": 0.0, "net_spin_μB": 4, "structure": "One Fe lies 0.50 Å inwards and 0.27 Å sideways from a site of Te, with 3 Mo at 2.50 (×2) and 2.61 Å and 1 Te at 3.04 Å."}, {"method": "r²SCAN+rVV10, roughly, in the small cell", "above_the_lowest_eV": 0.1, "net_spin_μB": 2, "structure": "One Fe lies 0.55 Å inwards and 0.63 Å sideways from a site of Te, with 3 Mo at 2.41 (×2) and 2.81 Å and 3 Te at 2.97 (×2) and 3.06 Å."}, {"method": "r²SCAN+rVV10, roughly, in the small cell", "above_the_lowest_eV": 0.56, "net_spin_μB": 2, "structure": "One Fe lies 0.40 Å from the sheet's middle plane, in a hollow, with 3 Mo at 2.33 (×2) and 2.53 Å and 5 Te at 2.60 (×2), 2.72 and 3.08 (×2) Å. A site of Te is empty, and around it Mo–Mo is 3.52 (×2) and 4.21 Å, against 3.54 Å in the perfect sheet."}, {"method": "r²SCAN+rVV10, roughly, in the small cell", "above_the_lowest_eV": 0.63, "net_spin_μB": 6, "structure": "One Fe lies 0.38 Å inwards from a site of Te, with 3 Mo at 2.60 Å and 1 Te at 3.15 Å."}], "run_times": ["r²SCAN+rVV10 single point in our DFT code (36 atoms): 14 s on 4 vCPUs (AMD EPYC).", "r²SCAN+rVV10 rough relaxations of the search, up to eight in turn, in our DFT code, 24 runs (36 atoms): 28 to 1,433 s each on 4 vCPUs (AMD EPYC 9755).", "relaxations with a learned potential, and not DFT (36 atoms): 7 s on one shared H100.", "relaxations with the learned potential PET-MAD, and not DFT (36 atoms): 79 s on 16 vCPUs (AMD EPYC).", "r²SCAN+rVV10 single point in our DFT code, 6 runs (108 atoms): 46 to 359 s each on 16 vCPUs (AMD EPYC, AMD EPYC 9755, Intel Xeon 6975P-C).", "r²SCAN+rVV10 relaxation in our DFT code, 15 runs (108 atoms): 181 to 826 s each on 16 vCPUs (AMD EPYC 9755, Intel Xeon 6975P-C, Intel Xeon Platinum 8488C).", "HSE06 single point in our DFT code (108 atoms): 14 s on one H100.", "HSE06 relaxation in our DFT code, 16 runs (108 atoms): 22 to 35 s each on one H100.", "HSE06 search for a lower electronic state in our DFT code, 5 runs (108 atoms): 58 to 230 s each on one H100.", "r²SCAN+rVV10 search for a lower electronic state in our DFT code, 7 runs (108 atoms): 743 to 3,615 s each on 16 vCPUs (AMD EPYC 9755, Intel Xeon 6975P-C).", "screened hybrid single point in our DFT code (108 atoms): 43 s on one H200.", "screened hybrid single point with a search for a lower electronic state in our DFT code, 4 runs (108 atoms): 156 to 235 s each on one H100.", "rev-vdW-DF2 single point in our DFT code (108 atoms): 26 s on 16 vCPUs (AMD EPYC).", "rev-vdW-DF2 relaxation with a search for a lower electronic state in our DFT code, 4 runs (108 atoms): 342 to 407 s each on 16 vCPUs (AMD EPYC 9755, Intel Xeon 6975P-C).", "r²SCAN+rVV10 spin–orbit single point in our DFT code (108 atoms): 17 s on one H100.", "r²SCAN+rVV10 spin–orbit single point with a search for a lower electronic state in our DFT code, 4 runs (108 atoms): 62 to 94 s each on one H100."]}